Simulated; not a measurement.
{"formula": "C12H12CdCl2N2O2", "space_group": "P-1", "property": "point defect", "of": {"defect": "O vacancy"}, "method": {"name": "HSE06 supercell at one k-point, with the atoms held where r²SCAN+rVV10 left them after a search in PBEsol, and corrected for its size", "program": "VASP 6.6.1, with our DFT code for the band gap and the permittivities, and pydefect 0.10.1 for the correction", "known_error": "Seven anion vacancies' levels were 0.5 eV from measured ones on average."}, "notes": ["Charges from +2 to −2 were calculated, in a supercell of 124 atoms whose images lie 10.4 Å apart. There, at one mean-value k-point, away from Γ, VASP relaxed 13 defect structures with PBEsol, and then, with r²SCAN+rVV10, the best at each charge that the defect held. A relaxation stops, often at its first step in the second functional, once it is predicted to gain under 4 meV more in the first or 8 meV in the second, and that gain is counted. One that runs out of steps may have up to 50 meV left. The size correction (after Kumagai and Oba) uses a static permittivity of 3.9 to 5.6 by axis.", "VASP then ran HSE06 on one of the defect's structures and on the perfect cell, with the atoms held. Those are the states that were stable in r²SCAN or might become so, and the hybrid hasn't tested any other charge. The valence-band top is the perfect cell's highest level, moved by r²SCAN's step from its k-point to the true top, and the gap of 3.6 eV is HSE06's by our DFT code.", "Only the nearest neighbours are listed, so longer bonds may be left out.", "The remaining notes are on the crystal's structure and ground state.", "The gap in r²SCAN+rVV10 is typically 20 to 30% too narrow, by our tests."], "caution": "Some of these results are doubtful; see the notes after them.", "values": {"host_band_gap_eV": 3.65, "stable_charges": [0], "transition_levels": []}, "structure": {"cell": {"a": 3.853, "b": 7.893, "c": 9.94, "alpha": 84.09, "beta": 82.65, "gamma": 83.68}, "sites": [["N", "2i", 0.0152, 0.2154, 0.8044], ["H", "2i", 0.0288, 0.6018, 0.0533], ["H", "2i", 0.0793, 0.9075, 0.6972], ["H", "2i", 0.1955, 0.5969, 0.766], ["H", "2i", 0.184, 0.41, 0.3173], ["H", "2i", 0.4068, 0.6062, 0.1332], ["H", "2i", 0.3437, 0.7023, 0.5309], ["Cd", "1a", 0, 0, 0], ["C", "2i", 0.0201, 0.5129, 0.7345], ["C", "2i", 0.1206, 0.6152, 0.1507], ["C", "2i", 0.1922, 0.2409, 0.6866], ["C", "2i", 0.2687, 0.9464, 0.6127], ["C", "2i", 0.3564, 0.1147, 0.5943], ["C", "2i", 0.4128, 0.8327, 0.519], ["O", "2i", 0.2223, 0.4048, 0.6365], ["Cl", "2i", 0.4186, 0.178, 0.1001]], "relaxed_in": "r²SCAN+rVV10", "starting_structure": "a measured one from the Crystallography Open Database"}, "ground_state": {"method": "r²SCAN+rVV10", "program": "our DFT code", "energy_above_hull_meV_per_atom": 215, "magnetic_order": "none"}, "notes_on_the_results": {"notes": ["The defect is neutral at every Fermi level, with no level found in the gap. No positive state was found to be stable in the gap. No negative state was found to be stable in the gap.", "Counting from the valence-band top, the study from r²SCAN+rVV10's energies, in the same gap, has no level in the gap.", "At a charge of 0, one H atom nearby moves 1.3 Å towards the site, and then has 1 C at 1.09 Å, while one other H atom moves 1.3 Å towards the site, and two C have formed a bond of 1.50 Å.", "HSE06 often makes so wide a gap too narrow, by a few tenths of an eV or, in the widest, by over 2 eV, so levels may lie further from one edge or both than is given, and one just inside the true gap may be missed."]}, "run_times": {"this_property": ["Our DFT code, r²SCAN single point, 2 runs (31 atoms): 6 s (36 k-points) and 13 s (144 k-points) on 16 vCPUs (AMD EPYC).", "Our DFT code, r²SCAN single point with band energies, 3 runs (31 atoms, 36 k-points): from 7 s (bands at 15 k-points) to 15 s (bands at 129 k-points) on 16 vCPUs (AMD EPYC), summing to 31 s.", "Our DFT code, HSE06 single point with band energies (31 atoms, 36 k-points, bands at 2 k-points): 2.0 min on 16 vCPUs (AMD EPYC).", "Our DFT code, r²SCAN single point with band energies (31 atoms, 64 k-points, bands at 4 k-points): 9 s on 16 vCPUs (AMD EPYC).", "Our DFT code, r²SCAN DFPT Γ-point phonons, permittivity and Born charges with their ground state (31 atoms, 36 k-points, further k-points of its own for the field's response): 54 s on 16 vCPUs (AMD EPYC).", "pydefect, finite-size charge corrections, 10 runs: 2 to 3 s each on 4 vCPUs (AMD EPYC), summing to 24 s.", "Its runs, timed or not, include those on the perfect crystal, and the semilocal search for the defect's structures."]}}